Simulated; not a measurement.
{"series": "Single impacts of Ar at 75 eV on bare amorphous InGaZnO₄, along the normal", "what_changes": "the aim", "about": "These values are gathered from the members' own records, and the series may have further members that aren't given here. A pair of members is compared in the methods that have both. The methods disagree on it if two put it in opposite orders, each by more than any stated margin, and it's otherwise too close to tell if one is within that margin. Signs are counted likewise. A percentage is null where the mean size is within the margin. Agreement between methods doesn't show that they're right.", "quantities": [{"quantity": "the share of its energy that the projectile takes away, in %", "methods_and_checks": ["Each value is from one trajectory of a neutral atom into a slab at rest, by Born–Oppenheimer dynamics in VASP in the functional that is named. It hasn't been checked against measurements. The periodic cells are small, which can change what leaves and the damage. Such cells were tested against much larger ones with Ar, on a learned potential. Where either cell lost an atom off its top, both lost as many in about 70%. The counts of broken bonds differed by 28% of their mean. Bonds are judged by distance."], "members": [{"member": "a point 0.1 Å from the highest atom, which is O", "note": "In r²SCAN: The Ar is reflected, and keeps 0.48 eV (0.6% of its energy). Nothing else leaves within 423 fs. The computing time ran out before the impact was over, so the slab wasn't relaxed. The run in r²SCAN was stopped early, at 423 fs. Its own record lists a doubt.", "r²SCAN": 0.6}, {"member": "a point 0.1 Å from the middle of the widest gap between the top atoms", "note": "In r²SCAN: The Ar is reflected, and keeps 2.09 eV (2.8% of its energy). Nothing else leaves within 402 fs. The computing time ran out before the impact was over, so the slab wasn't relaxed. The run in r²SCAN was stopped early, at 402 fs. Its own record lists a doubt.", "r²SCAN": 2.8}, {"member": "point 1 of an evenly scattered sequence", "note": "In r²SCAN: The Ar hasn't left by the end, when it's 3.0 Å above the host's top, with 0.6 eV of kinetic energy. It's going up, with 0.5 eV along the normal. Nothing leaves within 527 fs. The computing time ran out before the impact was over, so the slab wasn't relaxed. The run in r²SCAN was stopped early, at 527 fs. Its own record lists a doubt."}]}, {"quantity": "the projectile's greatest depth beneath the host's highest atom, in Å", "methods_and_checks": ["Each value is from one trajectory of a neutral atom into a slab at rest, by Born–Oppenheimer dynamics in VASP in the functional that is named. It hasn't been checked against measurements."], "members": [{"member": "a point 0.1 Å from the highest atom, which is O", "note": "The run in r²SCAN was stopped early, at 423 fs. Its own record lists a doubt.", "r²SCAN": 0.78}, {"member": "a point 0.1 Å from the middle of the widest gap between the top atoms", "note": "The run in r²SCAN was stopped early, at 402 fs. Its own record lists a doubt.", "r²SCAN": 5.65}, {"member": "point 1 of an evenly scattered sequence", "note": "The run in r²SCAN was stopped early, at 527 fs. Its own record lists a doubt.", "r²SCAN": 2.93}]}, {"quantity": "the greatest kinetic energy of any of the slab's atoms, in eV", "methods_and_checks": ["Each value is from one trajectory of a neutral atom into a slab at rest, by Born–Oppenheimer dynamics in VASP in the functional that is named. It hasn't been checked against measurements."], "members": [{"member": "a point 0.1 Å from the highest atom, which is O", "note": "The run in r²SCAN was stopped early, at 423 fs. Its own record lists a doubt.", "r²SCAN": 53.17}, {"member": "a point 0.1 Å from the middle of the widest gap between the top atoms", "note": "The run in r²SCAN was stopped early, at 402 fs. Its own record lists a doubt.", "r²SCAN": 10.44}, {"member": "point 1 of an evenly scattered sequence", "note": "The run in r²SCAN was stopped early, at 527 fs. Its own record lists a doubt.", "r²SCAN": 26.84}]}, {"quantity": "the potential energy at the step with the greatest force on the projectile, in eV", "methods_and_checks": ["Single points in VASP on structures from one r²SCAN trajectory for each member, counted from the slab at rest and the projectile far away. All the methods share those structures, and what an impact leaves is partly chance, so their agreement doesn't make a jump between members a trend. No such energy has been checked against a measurement."], "members": [{"member": "a point 0.1 Å from the highest atom, which is O", "note": "The run in r²SCAN was stopped early, at 423 fs. Its own record lists a doubt.", "r²SCAN": 27.39, "r²SCAN+rVV10": 27.21, "PBEsol": 26.22, "RPBE": 27.89}, {"member": "a point 0.1 Å from the middle of the widest gap between the top atoms", "note": "The run in r²SCAN was stopped early, at 402 fs. Its own record lists a doubt.", "r²SCAN": 20.09, "r²SCAN+rVV10": 19.86, "PBEsol": 19.13, "RPBE": 21.17}, {"member": "point 1 of an evenly scattered sequence", "note": "The run in r²SCAN was stopped early, at 527 fs. Its own record lists a doubt.", "r²SCAN": 34.34, "r²SCAN+rVV10": 34.12, "PBEsol": 32.75, "RPBE": 35.0}], "agreement": {"margin": 0.2, "all methods": {"on_each_member's_sign": {"agree": 3, "disagree": 0}, "on_each_pair's_order": {"agree": 3, "disagree": 0}}, "r²SCAN+rVV10 against r²SCAN": {"on_each_member's_sign": {"agree": 3, "disagree": 0}, "on_each_pair's_order": {"agree": 3, "disagree": 0}, "mean_difference": -0.21, "mean_absolute_difference_as_percent_of_the_mean_size": 0.8, "mean_absolute_difference_in_changes_between_members_as_percent_of_their_mean_size": 0.4}, "PBEsol against r²SCAN": {"on_each_member's_sign": {"agree": 3, "disagree": 0}, "on_each_pair's_order": {"agree": 3, "disagree": 0}, "mean_difference": -1.24, "mean_absolute_difference_as_percent_of_the_mean_size": 4.5, "mean_absolute_difference_in_changes_between_members_as_percent_of_their_mean_size": 4.4}, "RPBE against r²SCAN": {"on_each_member's_sign": {"agree": 3, "disagree": 0}, "on_each_pair's_order": {"agree": 3, "disagree": 0}, "mean_difference": 0.747, "mean_absolute_difference_as_percent_of_the_mean_size": 2.7, "mean_absolute_difference_in_changes_between_members_as_percent_of_their_mean_size": 4.1}}}]}